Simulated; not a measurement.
{"material": "Na on BAs(110)", "family": "semiconductors under one contact", "design": {"semiconductor": "BAs", "face": "(110)", "contact": "Na"}, "name": "Na on BAs(110)", "semiconductor": "BAs", "semiconductor_face": "(110)", "contact": "Na", "contact_structure": "bcc", "contact_space_group": "Im-3m", "spin": "none, so any magnetic order is left out", "terminating_element": null, "segregated_element": null, "method": "Periodic cells of alternating semiconductor and contact, each with two interfaces and its own orientation of the contact, which takes the strain. The learned potential PET-MAD chose each cell's endings and arrangement. Our DFT code then relaxed all but the semiconductor's middle in r²SCAN (PAW, 480 eV). A barrier joins r²SCAN's Fermi level to the bulk's HSE06 band edges through the electrostatic potential in that middle, with spin–orbit coupling in the valence edge. It and the interface energy are means of the cell's two interfaces. The interface energy is against the bulk semiconductor and the strained contact, whose strain energy is the learned potential's, at the chemical potentials given, which are in the middle of any range that is left free, and against the pure element for any added atoms. That with no reservoir has each cell at the potentials that favour it least, of those that the two crystals allow. A relaxation has settled once its forces are under 0.12 eV/Å and the next step promises under 0.03 eV, or once they are under 0.35 eV/Å and two steps have gained under 0.03 eV.", "check_against_measurements": {"summary": "The calculated electron barriers were compared with 84 published values, for cleanly laid metals and a few silicides on 16 semiconductors, and their difference between two semiconductors under one contact was 0.42 eV off (root mean square), or 0.38 eV without two partly finished cases. Diamond, SiC, GaN and ZnO were then set aside, as their barriers had been 0.6 to 1.2 eV off in separate checks of changing the contact, and on the other eleven it was 0.30 eV off, against 0.58 eV for predicting none, with barriers that were 0.16 eV too low on average, and nearly 0.4 eV on ZnS, ZnTe and CdTe. The difference between two contacts on one III–V crystal was worse than predicting none, and so was that between two nitrides or other such compounds on Si or Ge. On Ge, counting a later comparison, six of the seven contacts that were calculated under 0.35 eV measure 0.49 to 0.60. The ordered alloys, InAs, GaSb, AlSb, AlP, BP, BAs, BeTe, CdSe, the polar faces of CdS, compound contacts on any of these but Si and Ge, hole barriers, interface energies and the effect of changing the face are unchecked.", "properties": {"electron barrier": {"bar": "missed, with an error in a change of 0.42 eV, against a bar of 0.40 and 1.50 for predicting no change, once two partly finished cases are counted", "least_change_taken_as_resolved": "0.45 eV"}}, "failed": {"a barrier's change between two contacts on one III–V crystal": "an error in a change of 0.22 eV, against a bar of 0.40 and 0.17 for predicting no change", "a barrier's change between two nitrides or other such compounds on Si or Ge": "an error in a change of 0.36 eV, against a bar of 0.40 and 0.26 for predicting no change"}}, "notes": ["arsenic's chemical potential is against its layers as r²SCAN relaxed them, which lie much further apart than in grey arsenic", "every interface is clean and at 0 K; the search lets the outer 3 to 4 Å of each crystal mix, which for a reactive metal can take up most or all of the contact, as that may be only 11 Å thick", "the search is short and can miss the lowest arrangement, and the barriers have no image lowering or band bending", "the k-mesh is shifted to leave out the zone's centre, so states at a band's very edge aren't sampled; a negative barrier means that the Fermi level lies in the band, and its size is rough", "VASP supplied the band edges' small steps from the k-mesh to the true extrema, and the spin–orbit shift"], "caution": "Some of these results are doubtful; see the notes after them.", "electron_barrier_eV": 1.29, "hole_barrier_eV": 0.48, "hse06_band_gap_eV": 1.76, "interface_energy_J_per_m2": -0.14, "interface_energy_with_no_reservoir_J_per_m2": -0.01, "values_are": "means over the cells", "cells_without_a_result": 0, "barrier_standard_error_eV": 0.14, "barrier_standard_error_is": "from the 0.14 eV by which such a contact's cells usually scatter", "chemical_potentials_against_the_elements_eV": {"B": -0.1, "As": -0.1, "Na": 0.0}, "cells": [{"contact_face": "(110)", "contact_strains_percent": [-1.8, -1.8], "area_angstrom2": 48.6, "formula": "As43B35Na20", "electron_barrier_eV": 1.29, "hole_barrier_eV": 0.48, "interface_energy_J_per_m2": -0.14, "rough_electron_barriers_at_the_semiconductors_upper_and_lower_faces_from_the_field_in_its_middle_eV": [1.42, 1.15], "k_mesh": [4, 4, 1], "largest_force_eV_per_angstrom": 0.061, "relaxation_settled": true, "thickest_mixed_layer_angstrom": 2.8, "contact_atoms": 20, "contact_atoms_over_3.6_angstrom_from_the_semiconductors": 4, "structure_from_the_learned_potential": {"lattice_angstrom": [[3.384, 4.786, 0.0], [-6.769, 4.786, 0.0], [1.756, 0.829, 37.825]], "species": ["As", "As", "Na", "Na", "Na", "Na", "As", "As", "As", "B", "B", "As", "B", "As", "As", "B", "As", "B", "B", "As", "As", "B", "B", "As", "B", "As", "B", "As", "B", "As", "B", "As", "B", "As", "B", "As", "B", "As", "B", "As", "B", "As", "B", "As", "B", "As", "B", "As", "B", "As", "B", "As", "B", "As", "B", "As", "B", "As", "B", "As", "B", "As", "B", "As", "B", "As", "As", "B", "B", "As", "As", "B", "B", "As", "B", "As", "B", "As", "As", "As", "Na", "Na", "Na", "Na", "As", "As", "Na", "Na", "Na", "Na", "Na", "Na", "Na", "Na", "Na", "Na", "Na", "Na"], "cartesian_positions_angstrom": [[-1.834, 5.082, -13.726], [-3.695, 9.8, -12.693], [0.548, 3.532, -12.845], [0.956, 7.002, -12.872], [-4.305, 5.24, -11.971], [-1.446, 6.43, -11.194], [-3.514, 8.453, -10.459], [-0.065, 3.881, -10.171], [-2.454, 3.102, -9.928], [1.556, 2.695, -9.936], [-0.049, 0.061, -8.642], [-5.027, 5.92, -8.625], [-3.187, 4.679, -8.489], [-1.663, 6.054, -8.455], [-1.759, 1.263, -8.367], [-0.021, 4.845, -8.346], [-3.405, 8.406, -6.857], [-5.06, 7.147, -6.823], [-1.705, 7.2, -6.771], [-3.389, 3.595, -6.739], [0.017, 3.573, -6.746], [-1.691, 2.413, -6.687], [-3.384, 4.797, -5.067], [-1.697, 5.999, -5.078], [-0.002, -0.003, -5.105], [-5.07, 5.982, -5.097], [0.006, 4.785, -5.068], [-1.687, 1.19, -5.046], [-1.692, 7.18, -3.384], [-3.384, 3.59, -3.384], [-5.077, 7.18, -3.384], [-3.384, 8.376, -3.384], [-1.692, 2.393, -3.384], [0.0, 3.59, -3.384], [-3.384, 4.786, -1.692], [-1.692, 5.983, -1.692], [-6.769, 4.786, -1.692], [-5.077, 5.983, -1.692], [0.0, 4.786, -1.692], [-1.692, 1.197, -1.692], [-1.692, 7.18, 0.0], [-3.384, 3.59, 0.0], [1.692, 2.393, 0.0], [-3.384, 8.376, 0.0], [-1.692, 2.393, 0.0], [0.0, 3.59, 0.0], [-3.384, 4.786, 1.692], [-1.692, 5.983, 1.692], [0.0, 0.0, 1.692], [-5.077, 5.983, 1.692], [0.0, 4.786, 1.692], [1.692, 5.983, 1.692], [-1.692, 7.18, 3.384], [-3.384, 3.59, 3.384], [-5.077, 7.18, 3.384], [-3.384, 8.376, 3.384], [-1.692, 2.393, 3.384], [0.0, 3.59, 3.384], [-3.388, 4.797, 5.068], [-1.698, 5.996, 5.092], [-0.005, -0.009, 5.092], [-5.077, 5.978, 5.084], [0.002, 4.783, 5.079], [-1.69, 1.188, 5.048], [-1.705, 2.413, 6.687], [-3.39, 3.594, 6.738], [0.006, 3.572, 6.764], [-1.704, 7.189, 6.803], [-5.064, 7.15, 6.8], [-3.409, 8.397, 6.823], [-1.772, 1.258, 8.355], [-0.032, 4.833, 8.397], [-3.193, 4.676, 8.49], [-1.672, 6.058, 8.529], [-0.052, 0.048, 8.559], [-5.046, 5.898, 8.562], [1.596, 2.669, 9.872], [-2.488, 3.098, 9.926], [-0.026, 3.833, 10.245], [-3.585, 8.549, 10.358], [-1.386, 6.45, 11.402], [-4.645, 5.222, 11.517], [1.58, 4.167, 12.721], [-1.991, 3.278, 13.062], [-3.119, 5.926, 13.929], [-0.474, 5.714, 14.178], [-1.551, 8.323, 14.934], [-5.004, 7.055, 15.944], [1.444, 5.925, 16.315], [-1.974, 4.889, 16.439], [-3.322, 9.432, 18.958], [-0.048, 3.43, 19.151], [-0.206, 7.286, 19.191], [-3.573, 6.031, 19.378], [1.604, 5.824, 21.86], [-1.792, 4.789, 22.184], [-1.39, 8.319, 23.363], [-5.189, 6.926, 22.406]]}, "structure_relaxed_in_r2scan": {"lattice_angstrom": [[3.384, 4.786, 0.0], [-6.769, 4.786, 0.0], [1.726, 0.786, 37.833]], "species": ["As", "As", "Na", "Na", "Na", "Na", "As", "As", "As", "B", "B", "As", "B", "As", "As", "B", "As", "B", "B", "As", "As", "B", "B", "As", "B", "As", "B", "As", "B", "As", "B", "As", "B", "As", "B", "As", "B", "As", "B", "As", "B", "As", "B", "As", "B", "As", "B", "As", "B", "As", "B", "As", "B", "As", "B", "As", "B", "As", "B", "As", "B", "As", "B", "As", "B", "As", "As", "B", "B", "As", "As", "B", "B", "As", "B", "As", "B", "As", "As", "As", "Na", "Na", "Na", "Na", "As", "As", "Na", "Na", "Na", "Na", "Na", "Na", "Na", "Na", "Na", "Na", "Na", "Na"], "cartesian_positions_angstrom": [[-1.825, 5.092, -13.75], [-3.684, 9.796, -12.637], [0.556, 3.56, -12.887], [0.971, 7.009, -12.893], [-4.281, 5.123, -12.006], [-1.463, 6.427, -11.222], [-3.529, 8.462, -10.428], [-0.094, 3.873, -10.195], [-2.491, 3.114, -9.929], [1.529, 2.704, -9.887], [-0.05, 0.055, -8.606], [-5.035, 5.905, -8.595], [-3.192, 4.666, -8.488], [-1.667, 6.046, -8.462], [-1.77, 1.262, -8.379], [-0.014, 4.837, -8.349], [-3.4, 8.395, -6.845], [-5.062, 7.148, -6.805], [-1.7, 7.195, -6.764], [-3.386, 3.594, -6.731], [0.014, 3.57, -6.752], [-1.699, 2.408, -6.693], [-3.385, 4.794, -5.064], [-1.699, 5.996, -5.077], [-0.007, -0.004, -5.101], [-5.072, 5.977, -5.087], [0.004, 4.782, -5.068], [-1.69, 1.19, -5.05], [-1.692, 7.18, -3.384], [-3.384, 3.59, -3.384], [-5.077, 7.18, -3.384], [-3.384, 8.376, -3.384], [-1.692, 2.393, -3.384], [0.0, 3.59, -3.384], [-3.384, 4.786, -1.692], [-1.692, 5.983, -1.692], [-6.769, 4.786, -1.692], [-5.077, 5.983, -1.692], [0.0, 4.786, -1.692], [-1.692, 1.197, -1.692], [-1.692, 7.18, 0.0], [-3.384, 3.59, 0.0], [1.692, 2.393, 0.0], [-3.384, 8.376, 0.0], [-1.692, 2.393, 0.0], [0.0, 3.59, 0.0], [-3.384, 4.786, 1.692], [-1.692, 5.983, 1.692], [0.0, 0.0, 1.692], [-5.077, 5.983, 1.692], [0.0, 4.786, 1.692], [1.692, 5.983, 1.692], [-1.692, 7.18, 3.384], [-3.384, 3.59, 3.384], [-5.077, 7.18, 3.384], [-3.384, 8.376, 3.384], [-1.692, 2.393, 3.384], [0.0, 3.59, 3.384], [-3.385, 4.794, 5.063], [-1.696, 5.996, 5.091], [-0.002, -0.006, 5.085], [-5.072, 5.976, 5.074], [0.004, 4.781, 5.078], [-1.689, 1.188, 5.052], [-1.704, 2.407, 6.695], [-3.381, 3.594, 6.734], [0.014, 3.568, 6.772], [-1.691, 7.186, 6.794], [-5.058, 7.155, 6.775], [-3.396, 8.392, 6.814], [-1.771, 1.256, 8.38], [-0.003, 4.82, 8.397], [-3.183, 4.667, 8.487], [-1.652, 6.045, 8.528], [-0.04, 0.038, 8.54], [-5.033, 5.898, 8.53], [1.576, 2.687, 9.823], [-2.523, 3.122, 9.94], [-0.057, 3.812, 10.277], [-3.607, 8.575, 10.36], [-1.397, 6.483, 11.411], [-4.632, 5.23, 11.476], [1.579, 4.253, 12.715], [-1.984, 3.3, 13.048], [-3.136, 5.936, 13.952], [-0.489, 5.758, 14.175], [-1.574, 8.342, 14.95], [-4.968, 7.057, 15.987], [1.409, 5.92, 16.343], [-1.975, 4.937, 16.469], [-3.333, 9.424, 18.978], [0.0, 3.443, 19.138], [-0.265, 7.279, 19.234], [-3.625, 6.072, 19.36], [1.575, 5.789, 21.804], [-1.766, 4.809, 22.081], [-1.377, 8.305, 23.334], [-5.205, 6.83, 22.389]]}}], "notes_on_the_results": {"notes": ["in cell 1 the two interfaces together are rich in the semiconductor's anions, as the search could choose among a face's endings and add atoms; a real contact with fewer to draw on could have another barrier", "in its cell the two crystals have mixed, so the interface isn't abrupt: the barrier there is that of the mixed layer found, and not of the contact's own crystal and face, and the interface energy includes the heat of that reaction, as far as this thin cell and short search let it go", "the search could add or remove atoms at the chemical potentials given, as if from a reservoir, and the interface energy includes what that gained; had the two crystals been their only source, with pure elements left over, the same cells would give −0.01 J/m², or less if those elements reacted in turn"]}, "run_times": ["structure search with the learned potential PET-MAD (98 atoms): 439 s on 16 vCPUs (AMD EPYC).", "r²SCAN relaxation in our DFT code (98 atoms): 93 s on 16 vCPUs (Intel Xeon).", "r²SCAN single point in our DFT code (98 atoms): 148 s on 16 vCPUs (AMD EPYC)."]}